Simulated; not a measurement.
{"material": "amorphous SiO₂/largely crystalline HfO₂ with an oxide layer of 75% Li and 25% Ta", "family": "dipole layers between amorphous silica and largely crystalline hafnia", "design": {"dopant": "Ta", "codopant": "Li", "share": 75}, "added_cations_1e14_per_cm2": {"Li": 5.44, "Ta": 1.81}, "method": "Learned potentials made this structure. NEP89 quenched the two films, and PET-MAD relaxed them, and then, with every mass set to 25 u, melted the middle of the stack at 5000 K, held it at 3200 K for 4.5 ps, cooled it to 1400 K in 9 ps and then to 100 K, and relaxed it. r²SCAN at 500 eV (PAW, Γ point, dipole correction) then relaxed it for up to 12 steps, towards 0.12 eV/Å. Atoms tagged 0 stayed where the potentials put them, and those tagged 2 moved as one body. The undoped stacks' and crystalline oxides' values were calculated beforehand in the DFT code, with the same PAW files. A threshold shift is the vacuum step of a blank, which is the same stack with a layer of HfO₂, less this stack's.", "check_against_measurements": "This method missed its check: for six elements, differences between mean shifts were 0.32 V off, where 0.25 was allowed and predicting no change gives 0.44. That supports a large change's direction, and not its size. The other quantities are unchecked. No measured shift was compared for Li.", "limits": "There is no silicon channel, gate metal or fixed charge, and the layer was put at the interface by hand. The potentials have no explicit long-range electrostatics. PET-MAD's energies favour large dipoles more than r²SCAN's do, so it probably exaggerates differences between layers. The slab's free faces can set its gap. The melt's height is fixed by an assumed volume for each oxide, which the added thickness mostly repeats.", "note": "This is one small glass. Its step scatters from glass to glass by 0.6 to 1.2 V, depending on the layer, so only the mean of many is a prediction. A state's shares are as the DFT code divides it among the atoms, and another division would give other shares.", "zero_of_the_shifts": "The blank only adds HfO₂ to HfO₂, which should shift nothing, yet its vacuum step lies 0.26 ± 0.05 V from that of the stack with no layer, for an unknown cause. So the zero of these shifts is unsure by about that much, and those from the blank were mostly more negative than the measured ones.", "threshold_shift_of_all_cells_V": {"mean": -0.899, "standard_error": 0.077, "cells": 127, "mean_from_the_stack_with_no_layer": -0.644}, "r2SCAN": {"vacuum_step_hafnia_less_silica_eV": -0.489, "slab_gap_eV": 3.771, "highest_filled_state_shares": {"Si": 0.0, "O": 0.94, "Hf": 0.05, "Li": 0.01, "Ta": 0.0}, "lowest_empty_state_shares": {"Si": 0.01, "O": 0.38, "Hf": 0.21, "Li": 0.01, "Ta": 0.39}, "threshold_shift_V": -0.473, "largest_force_left_eV_per_angstrom": 0.089, "dopants": {"Li": {"effective_coordination_number": 3.43, "oxygen_bond_angstrom": 1.979, "share_of_its_oxygens_on_Si": 0.5, "share_of_its_oxygens_on_Hf": 0.7}, "Ta": {"effective_coordination_number": 5.15, "oxygen_bond_angstrom": 1.94, "share_of_its_oxygens_on_Si": 0.4, "share_of_its_oxygens_on_Hf": 0.5}}, "Si_O_Si_bridges": 42, "oxygens_on_one_Si": 12, "O_O_bonds": 0}, "structure_from_the_learned_potentials": {"cell_angstrom": [10.5, 10.5, 28.0], "elements": "Si O Si O O Si Si O Si O O O O Si O Si O O O O Si O Si O O Si Si Si O O O O Si O O Si O O O Si O O O Si O Si O O O O O O O Si Si O O O O O O O Si Si Si O Si O O Si O O Hf Hf Hf Hf Hf O O O Hf Hf O Hf Hf O O O O O O Hf O O O O O O Hf Hf O Hf O O O O O O Hf O O O Hf O Hf O Hf Hf O O O O O Hf O Hf O O O O O Hf Hf O Hf Hf O O O O O O O O Li O O O Li O O O Ta Ta O Li O Li Li Li", "tags": "1111001010010000000001011110000101010010101000101011001100011111111100112221222221112211211212121111121211121212221211212212121212211221211121221111111111111111", "positions_angstrom": [[7.86, 5.164, 8.872], [2.607, 3.01, 11.617], [4.31, 0.298, 12.5], [9.025, 7.377, 15.045], [0.617, 8.298, 5.832], [5.634, 7.336, 8.512], [1.345, 4.715, 13.894], [6.863, 6.361, 8.962], [6.811, 10.427, 14.237], [8.092, 10.269, 7.908], [0.619, 5.64, 5.968], [4.903, 7.809, 9.839], [3.835, 1.949, 5.342], [0.667, 4.243, 6.798], [4.625, 6.351, 7.686], [8.202, 0.136, 6.314], [4.425, 3.103, 7.583], [7.179, 9.641, 5.502], [0.771, 4.534, 8.396], [8.822, 2.155, 8.542], [4.677, 1.736, 8.421], [7.816, 4.352, 10.265], [8.435, 2.931, 7.175], [2.531, 8.994, 9.852], [7.253, 5.285, 12.645], [2.481, 7.427, 13.263], [4.144, 2.82, 11.242], [1.352, 7.004, 6.428], [7.817, 1.752, 6.191], [5.42, 7.312, 5.34], [9.778, 3.491, 6.476], [1.058, 7.946, 12.626], [3.579, 0.453, 5.984], [7.341, 2.68, 12.172], [2.006, 3.444, 6.365], [3.848, 8.625, 10.73], [9.753, 10.49, 5.833], [1.272, 7.04, 8.061], [2.425, 5.782, 13.364], [5.799, 8.831, 5.906], [4.661, 9.959, 11.166], [2.869, 7.014, 5.879], [4.797, 1.824, 12.37], [7.788, 0.97, 8.957], [6.238, 1.427, 8.745], [0.658, 9.84, 6.33], [5.273, 4.028, 11.202], [2.009, 0.063, 5.775], [9.093, 7.409, 12.267], [0.725, 9.852, 7.939], [7.935, 0.587, 10.492], [7.89, 0.282, 13.032], [3.978, 0.544, 7.563], [3.627, 3.347, 6.187], [10.477, 7.611, 11.448], [1.103, 0.714, 10.213], [5.976, 8.555, 7.499], [4.214, 4.76, 5.588], [7.401, 4.099, 7.698], [0.97, 3.199, 13.404], [10.464, 8.832, 10.35], [4.032, 1.998, 9.848], [6.872, 4.118, 11.585], [0.335, 6.016, 8.954], [8.28, 1.397, 11.875], [0.461, 6.304, 10.537], [1.1, 9.737, 9.556], [6.83, 1.011, 15.401], [4.566, 9.791, 5.424], [4.319, 6.324, 6.084], [3.562, 7.772, 12.085], [10.381, 5.372, 13.556], [6.9, 4.475, 21.128], [9.487, 2.722, 22.226], [4.237, 9.724, 22.219], [2.709, 0.945, 17.296], [9.49, 9.721, 22.224], [8.34, 0.975, 22.652], [5.491, 6.223, 20.643], [2.769, 6.224, 20.839], [1.653, 4.475, 21.13], [2.747, 4.532, 17.288], [1.478, 9.675, 17.068], [10.474, 2.68, 18.521], [9.486, 6.22, 22.226], [5.531, 4.477, 22.603], [4.006, 9.779, 16.792], [1.608, 4.256, 15.41], [0.281, 7.977, 22.593], [4.114, 1.04, 18.777], [2.291, 1.15, 15.355], [1.654, 7.975, 21.123], [2.752, 8.17, 14.675], [8.339, 4.475, 22.654], [5.248, 10.226, 13.727], [0.28, 4.47, 22.6], [4.01, 2.779, 16.828], [1.351, 0.918, 18.977], [0.655, 2.224, 15.24], [2.812, 7.896, 17.23], [9.332, 0.971, 18.769], [6.902, 7.97, 21.124], [1.449, 2.645, 17.221], [2.766, 2.727, 20.843], [6.679, 4.438, 19.004], [7.225, 6.676, 17.098], [1.352, 6.352, 17.042], [0.242, 2.717, 20.644], [5.251, 2.867, 18.546], [8.021, 6.221, 20.832], [9.411, 4.589, 18.173], [5.488, 2.733, 20.643], [6.904, 0.975, 21.125], [2.766, 9.725, 20.831], [0.04, 9.731, 18.428], [5.53, 0.976, 22.592], [7.898, 1.029, 17.24], [5.148, 9.829, 18.514], [8.34, 7.967, 22.652], [1.324, 4.504, 18.97], [8.016, 2.726, 20.838], [3.09, 7.978, 22.65], [9.214, 9.935, 16.705], [4.237, 2.726, 22.229], [1.381, 7.988, 19.005], [1.651, 0.974, 21.125], [6.641, 1.051, 18.914], [3.09, 0.973, 22.65], [4.184, 8.095, 18.718], [0.239, 9.726, 20.639], [5.531, 7.975, 22.596], [1.223, 1.53, 12.183], [7.668, 4.701, 17.253], [3.09, 4.478, 22.66], [4.239, 6.225, 22.228], [0.158, 6.266, 18.552], [5.489, 9.72, 20.636], [2.725, 0.195, 12.759], [6.835, 9.45, 17.461], [3.975, 4.352, 18.857], [0.246, 6.22, 20.646], [9.77, 1.927, 11.607], [0.28, 0.97, 22.598], [8.013, 9.722, 20.842], [8.952, 8.932, 13.583], [3.823, 6.178, 16.883], [6.742, 2.907, 17.022], [9.388, 7.864, 18.093], [4.215, 9.292, 15.001], [9.258, 5.932, 8.57], [7.262, 8.994, 14.809], [9.492, 2.29, 16.577], [8.667, 5.957, 13.819], [8.099, 8.269, 16.557], [8.129, 4.854, 15.207], [4.733, 6.14, 18.876], [0.269, 0.792, 13.844], [10.369, 2.119, 9.745], [5.501, 2.394, 15.615], [1.703, 10.058, 14.436]]}, "structure_after_r2SCAN": {"cell_angstrom": [10.5, 10.5, 28.0], "elements": "Si O Si O O Si Si O Si O O O O Si O Si O O O O Si O Si O O Si Si Si O O O O Si O O Si O O O Si O O O Si O Si O O O O O O O Si Si O O O O O O O Si Si Si O Si O O Si O O Hf Hf Hf Hf Hf O O O Hf Hf O Hf Hf O O O O O O Hf O O O O O O Hf Hf O Hf O O O O O O Hf O O O Hf O Hf O Hf Hf O O O O O Hf O Hf O O O O O Hf Hf O Hf Hf O O O O O O O O Li O O O Li O O O Ta Ta O Li O Li Li Li", "tags": "1111001010010000000001011110000101010010101000101011001100011111111100112221222221112211211212121111121211121212221211212212121212211221211121221111111111111111", "positions_angstrom": [[7.882, 5.183, 8.847], [2.71, 3.111, 11.633], [4.399, 0.357, 12.425], [9.144, 7.49, 14.963], [0.617, 8.298, 5.832], [5.634, 7.336, 8.512], [1.411, 4.809, 13.775], [6.863, 6.361, 8.962], [6.88, 10.479, 14.186], [8.092, 10.269, 7.908], [0.619, 5.64, 5.968], [4.921, 7.827, 9.826], [3.835, 1.949, 5.342], [0.667, 4.243, 6.798], [4.625, 6.351, 7.686], [8.202, 0.136, 6.314], [4.425, 3.103, 7.583], [7.179, 9.641, 5.502], [0.771, 4.534, 8.396], [8.822, 2.155, 8.542], [4.677, 1.736, 8.421], [7.913, 4.372, 10.235], [8.435, 2.931, 7.175], [2.583, 9.056, 9.806], [7.322, 5.362, 12.58], [2.54, 7.517, 13.202], [4.23, 2.884, 11.218], [1.352, 7.004, 6.428], [7.817, 1.752, 6.191], [5.42, 7.312, 5.34], [9.778, 3.491, 6.476], [1.117, 8.02, 12.56], [3.579, 0.453, 5.984], [7.432, 2.736, 12.163], [2.006, 3.444, 6.365], [3.899, 8.703, 10.687], [9.753, 10.49, 5.833], [1.272, 7.04, 8.061], [2.503, 5.872, 13.259], [5.799, 8.831, 5.906], [4.741, 10.032, 11.076], [2.869, 7.014, 5.879], [4.904, 1.876, 12.317], [7.788, 0.97, 8.957], [6.238, 1.427, 8.745], [0.658, 9.84, 6.33], [5.373, 4.071, 11.142], [2.009, 0.063, 5.775], [9.125, 7.538, 12.208], [0.725, 9.852, 7.939], [7.953, 0.611, 10.492], [7.991, 0.329, 13.014], [3.978, 0.544, 7.563], [3.627, 3.347, 6.187], [10.516, 7.69, 11.405], [1.178, 0.788, 10.148], [5.976, 8.555, 7.499], [4.214, 4.76, 5.588], [7.401, 4.099, 7.698], [0.966, 3.305, 13.296], [10.514, 8.908, 10.319], [4.046, 2.031, 9.845], [6.963, 4.167, 11.554], [0.33, 6.025, 8.941], [8.352, 1.441, 11.85], [0.443, 6.35, 10.514], [1.151, 9.797, 9.534], [6.897, 1.078, 15.334], [4.566, 9.791, 5.424], [4.319, 6.324, 6.084], [3.628, 7.876, 12.048], [10.467, 5.513, 13.459], [7.052, 4.61, 20.999], [9.639, 2.857, 22.098], [4.389, 9.859, 22.091], [2.861, 1.075, 17.151], [9.642, 9.857, 22.095], [8.492, 1.11, 22.523], [5.643, 6.358, 20.515], [2.921, 6.359, 20.71], [1.805, 4.61, 21.002], [2.896, 4.668, 17.166], [1.593, 9.82, 16.912], [10.621, 2.805, 18.41], [9.638, 6.356, 22.097], [5.683, 4.613, 22.474], [4.14, 9.884, 16.666], [1.717, 4.36, 15.284], [0.433, 8.112, 22.464], [4.252, 1.18, 18.639], [2.457, 1.331, 15.212], [1.806, 8.11, 20.994], [2.829, 8.262, 14.607], [8.491, 4.61, 22.526], [5.335, 10.256, 13.636], [0.432, 4.605, 22.472], [4.157, 2.928, 16.694], [1.502, 1.042, 18.84], [0.774, 2.349, 15.15], [2.931, 8.019, 17.127], [9.473, 1.102, 18.663], [7.054, 8.105, 20.996], [1.581, 2.767, 17.1], [2.918, 2.862, 20.714], [6.822, 4.565, 18.884], [7.344, 6.771, 17.005], [1.481, 6.463, 16.916], [0.394, 2.852, 20.516], [5.389, 2.997, 18.416], [8.173, 6.356, 20.704], [9.561, 4.707, 18.062], [5.64, 2.868, 20.515], [7.056, 1.11, 20.996], [2.918, 9.861, 20.703], [0.183, 9.865, 18.299], [5.682, 1.111, 22.463], [8.035, 1.152, 17.137], [5.268, 9.952, 18.4], [8.492, 8.103, 22.523], [1.477, 4.633, 18.845], [8.168, 2.862, 20.709], [3.242, 8.114, 22.521], [9.329, 10.049, 16.6], [4.389, 2.861, 22.1], [1.523, 8.119, 18.866], [1.803, 1.11, 20.996], [6.779, 1.186, 18.786], [3.242, 1.108, 22.522], [4.298, 8.231, 18.619], [0.391, 9.861, 20.51], [5.683, 8.11, 22.467], [1.311, 1.605, 12.129], [7.819, 4.803, 17.154], [3.242, 4.613, 22.531], [4.391, 6.36, 22.1], [0.304, 6.379, 18.435], [5.641, 9.856, 20.508], [2.813, 0.261, 12.659], [6.976, 9.529, 17.419], [4.122, 4.49, 18.727], [0.398, 6.355, 20.517], [9.838, 1.951, 11.546], [0.432, 1.105, 22.47], [8.165, 9.857, 20.714], [9.055, 9.033, 13.549], [3.962, 6.323, 16.757], [6.886, 3.028, 16.897], [9.532, 7.978, 17.997], [4.417, 9.219, 14.926], [9.266, 5.956, 8.5], [7.307, 9.045, 14.768], [9.616, 2.412, 16.471], [8.746, 6.073, 13.736], [8.225, 8.363, 16.493], [8.249, 4.954, 15.114], [4.899, 6.279, 18.73], [0.396, 0.872, 13.783], [10.394, 2.146, 9.708], [5.652, 2.554, 15.491], [1.868, 10.182, 14.396]]}, "run_times": ["melt and quench of 2 cells with the learned potential PET-MAD, 64 runs (160 atoms): 2,686 to 5,239 s each on 4 vCPUs (AMD EPYC, Intel Xeon).", "r²SCAN relaxation, 127 runs (160 atoms): 99 to 911 s each on 16 vCPUs (AMD EPYC, Intel Xeon).", "HSE06 single point, 3 runs (160 atoms): 622 to 738 s each on 16 vCPUs (Intel Xeon)."]}